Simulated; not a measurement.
{"formula": "ScMg3Rh4", "space_group": "R-3m", "property": "orbital make-up of the electronic states", "method": {"name": "r²SCAN, with Löwdin's projections of the states", "program": "our DFT code", "known_error": "In our tests on 61 crystals, our DFT code and VASP agreed within 0.05 eV on a centre and 1 point on a share nine times in ten, but another choice of orbitals often changes a share by 10 to 60% of itself, and typically moves a centre by 0.1 eV, or by 0.3 for an early metal's d and 0.7 for a metal's p."}, "notes": ["Our DFT code projects the states on free atoms' orbitals, made orthogonal by Löwdin's method, and our own script averages over energy, so counts and shares are approximate.", "A shell's centre is the mean energy of the middle 80% of its filled states, over all its element's atoms, and its marks are the means around their 10% and 90% points. Its count includes its share of the bonds, so a formally empty shell has one too.", "Energies are from the Fermi level, and states are counted down to −12 eV, or −17 for Sc 3d. A shell may have gaps between its marks, so its centre is a mean and needn't be a level. Weight in a distant band can pull a mark far out, and the centre too.", "Densities of states are of both spins, and are converged to about 5%, except beside narrow peaks and in dips. Those at the Fermi level are averaged over about 0.1 eV, so beside a steep edge they take in its tail.", "The rest of the states lies in shells that aren't named, such as most elements' outer s, or in no orbital, as between the atoms. Most metals' empty p shells aren't projected on, so their neighbours' counts and shares take in part of that weight.", "The d shell of Sc is wide enough to take in part of the neighbours' states, so its weight in the filled states and at the Fermi level can be too high."], "values": {"filled_shells": {"Sc 3d": {"electrons_per_atom": 1.8, "centre_eV": -2.32, "lower_mark_eV": -3.9, "upper_mark_eV": -0.8}, "Rh 4d": {"electrons_per_atom": 8.7, "centre_eV": -1.99, "lower_mark_eV": -3.5, "upper_mark_eV": -0.8}}, "states_at_the_fermi_level_per_eV_per_atom": 0.43, "mean_states_per_eV_per_atom_in_ranges_from_the_fermi_level": {"−1.5 to 0 eV": 1.25, "−0.3 to 0 eV": 0.49, "0 to 0.3 eV": 0.39, "0 to 1.5 eV": 0.25}, "shares_at_the_fermi_level_percent": {"Rh 4d": 58, "Sc 3d": 7, "the rest": 36}, "states_at_the_fermi_level_per_eV_per_atom_of_its_element": {"Sc 3d": 0.23, "Rh 4d": 0.5}}, "structure": {"cell": {"a": 4.412, "c": 21.581}, "sites": [["Sc", "3a", 0, 0, 0], ["Mg", "3b", 0, 0, 0.5], ["Mg", "6c", 0, 0, 0.248], ["Rh", "6c", 0, 0, 0.1247], ["Rh", "6c", 0, 0, 0.3752]], "relaxed_in": "r²SCAN", "starting_structure": "a calculated one from the Alexandria database"}, "ground_state": {"method": "r²SCAN", "program": "our DFT code", "energy_above_hull_meV_per_atom": 0, "magnetic_order": "none"}, "notes_on_the_results": {"notes": ["Within 1.5 eV of the Fermi level the density of states, per eV and atom and averaged over about 0.1 eV, is highest (2.26) at −1.30 eV. It stays above half of that from −2.18 to −0.68 eV, which reaches beyond those 1.5 eV. Within 1.5 eV of the Fermi level it is lowest (0.15) at +1.05 eV."]}, "run_times": {"this_property": ["Our DFT code, r²SCAN single point with density of states (8 atoms, 10×10×10 k-mesh, 18×18×18 k-mesh for the density of states): 29 s on 16 vCPUs (AMD EPYC)."]}}